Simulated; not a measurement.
{"title": "Selective deposition: binding and first reactions of Ru(tmm)(CO)₃ [tricarbonyl(trimethylenemethane)ruthenium] on hydroxylated rutile SnO₂(110), with 4.7 terminal OH and 4.7 bridging OH per nm²", "notation": "A star marks what is bound to the surface. ·H marks a molecule or ligand that has taken up a hydrogen. tmm is trimethylenemethane and CO is carbonyl.", "series": [{"series": "Selective deposition: Ru(tmm)(CO)₃ [tricarbonyl(trimethylenemethane)ruthenium] on each surface", "what_changes": "the surface"}, {"series": "Selective deposition: each precursor on hydroxylated rutile SnO₂(110), with 4.7 terminal OH and 4.7 bridging OH per nm²", "what_changes": "the precursor"}], "method": {"slab": "The slab was cut from the bulk crystal, with 4 trilayers, of which the lowest 2 are held. Water was split on it, at places that were sought with the learned potential PET-MAD and ranked in r²SCAN+rVV10. Its back has the same ending, which is held too. For this record DFT relaxed all but the 90 held atoms of the slab's 180 (Sn₄₈H₂₄O₁₀₈), in a periodic cell of 11.71 by 11.71 Å at 70° (1.29 nm²) that is 35 Å high.", "dft": "Plane-wave PAW DFT, with a cutoff of 540 eV (around which the plane waves fade out), the Γ point alone, Gaussian smearing of 0.01 eV and a dipole correction. Each gas is one molecule in a box, at the same cutoff. Structures were converged on r²SCAN+rVV10's own forces, to 0.03 eV/Å unless a doubt says otherwise, by our optimiser, in which a learned potential only chooses the next point. Each energy is then a single point with a search for lower electronic states, magnetic ones included. The values in HSE06-D3(BJ), optB88-vdW, rev-vdW-DF2 and ωB97M-V are such single points on r²SCAN+rVV10's structures, and not those methods' own minima or saddles. ωB97M-V was run only where r²SCAN+rVV10 gives the slab a gap of over 1.2 eV in all the states concerned.", "search_for_poses": "Poses of the whole molecule were proposed by the learned potential PET-MAD-S 1.6.0 and another learned potential, from 240 starts and by brief heating. DFT relaxed 7 of the lowest. The bound state is the lowest that stayed whole, of those and of the reactions' own starts, and a lower one may exist.", "search_for_reactions": "The sorts of reaction were chosen by rule, from the molecule's groups and the face's sites. Each was searched with the potential PET-MAD (PET-MAD-S 1.6, learned from r²SCAN without spin), with D3(BJ) added, from many docked starts at a few sites of each kind and from the lowest poses, by climbing from half-made bonds and by driving them. A second search with a learned potential proposed further paths. DFT followed the likeliest paths of the likeliest sorts, going by their tops and by how firmly their products are held. A product is its own path's, and a lower one may lie at another site. A saddle has a negative curvature in DFT, and was followed down on both sides. No barrier was searched for between the gas, the bound state and a path's own start. A lower path, or another reaction altogether, may exist.", "warnings": "The optimiser's points go through the program's interface for dynamics, which can warn of a trajectory's energy whenever the search jumps to an unrelated structure. A real change of electronic state at a given structure shows against its single point, and is then listed as a doubt.", "states": "All of these are r²SCAN+rVV10's, unless a key names another method. An atom's number is its place in the cell, and a bonded neighbour is any atom within about 1.3 times the sum of the covalent radii, which at a saddle can be a mere contact. Energies count from the surface before the step, with any arriving gas far away. An imaginary wavenumber is from DFT's curvature along a direction that the optimiser's model gave, so its size is a lower limit. A slab's gap and edges are those of the whole thin slab at its k-points, surface states and underside included, so they aren't the material's own. Where a molecule has no bound empty level, its LUMO is a state of its box. The dipole is the whole cell's, and is positive where its positive end is on top. Lists of vibrations hold the other atoms still, and so can give a smaller imaginary one. Positions are those of the molecule and the atoms that hold it, with the vacuum along +z."}, "known_errors": ["This method's transition states missed our check against measurements: r²SCAN+rVV10 put 18 of 19, mostly of small molecules on silicon and metals, lower against the gas than experiments do, and was off by 0.38 eV on average (76% of their mean size, or 3.7 decades in a rate at 250 °C), and rev-vdW-DF2 by 0.30 eV (59%). A second check judged r²SCAN+rVV10's mean errors by pass marks that we fixed beforehand. Its measurements are mostly of small molecules, and its desorptions mostly of weakly bound ones, near 200 K. The 55 free-energy barriers to desorption from metals were 22% off, mostly too high, which passes, but is no better than guessing one value for all (rev-vdW-DF2 was 30% off, mostly too low, and misses). Without Au and Ag r²SCAN+rVV10's error is 32%, which would miss. The 31 on bare oxides and graphite were 18% off, which passes (rev-vdW-DF2 was 29% off, and misses). The 20 prefactors of desorption were 1.5 decades off, mostly too high, which only just passes, but is no better than guessing one value for all. The 16 free-energy barriers to a first reaction on metals were 26% off, mostly too low, which misses (rev-vdW-DF2 was 26% off, mostly too low, and misses). The 14 free-energy barriers to a layer's decomposition on metals were 51% off, mostly too high, which misses, and is no better than guessing one value for all (rev-vdW-DF2 was 50% off, and misses). The worst was four times too high, in a perfect layer that left its fragments no free site, and 3 more layers gave no value. The 10 chances that a precursor reacts at a collision were 4.2 decades off, too high in 8, which misses, and is no better than guessing one value for all (rev-vdW-DF2 was 4.0 decades off, too high in 8, and misses). About half of those references are our estimates from the dose that saturates a face, whereas the calculation is for its best site. The 12 chances that H₂ or CH₄ reacts at a collision with a metal were 1.6 decades off, too high in 12, which passes (rev-vdW-DF2 was 1.0 decades off, too high in 10, and passes). The 43 full layers' densities were 27% off, which misses. On metals the outcome was right for 42 of 43 molecules that react on heating, and 18 of 27 that leave whole, which misses. Another 5 of its slowest cases hadn't ended. No rate was checked for a precursor of Mo, Ru or Hf, on a native oxide, or for any precursor on a layer.", "In r²SCAN+rVV10, 39 bound states moved by 0.02 eV on average (1% of the binding), and by 0.2 eV at most. The tops of 34 fastest reactions moved by 0.11 eV (11% of the barrier): four were lower by 0.1 to 0.5 eV, and three were higher, the worst by 0.8 and 1.2 eV. Once a slower reaction's top fell by 0.5 eV, which made it the fastest. Both searches share their potentials and their rules for sites, so they can miss the same path.", "Outside the rates, energies are electronic ones, extrapolated to no smearing, with no zero-point, thermal or entropy terms and no spin–orbit coupling. They hold for this slab and coverage, and the slab's size wasn't varied for this case.", "The face is one ideal slab, without steps, defects or impurities other than any that its description names, and it carries one such molecule in each cell.", "These are calculated steps on ideal slabs, and no forecast of whether or where a film grows, even where the methods agree. A rule that we built on such steps called 22 of 50 published cases of selective deposition rightly (44%), where always saying “no selectivity” gets 25."], "doubts": ["Binding on this face changes with the number of layers. On the bare slab, split water is bound about 0.1 eV (6%) more weakly than with five or six."], "binding": {"value": {"quantity": "adsorption energy, which is negative where it binds. With its sign turned it's the barrier to desorption, if none lies in the way of adsorption", "eV": {"r²SCAN+rVV10": -0.56, "HSE06-D3(BJ)": -0.61, "optB88-vdW": -0.64, "rev-vdW-DF2": -0.44, "ωB97M-V": -0.57}, "agreement": "The slab's 5 methods with dispersion agree on the sign, and span 0.20 eV, or 36% of r²SCAN+rVV10's value."}, "relaxed_poses_above_the_lowest_in_r²SCAN+rVV10_eV": "0.00, 0.00, 0.00, 0.04, 0.60 (it reacted), 0.60 (it reacted), 0.88. These are the relaxations' own energies, before any search for a lower magnetic state.", "held_by": "no bond or hydrogen bond, going by distances", "shortest_distances_Å": {"its C to the face's H": 2.52}, "states": {"the surface alone": {"bonded_neighbours_Å": {"H177": "O173 0.97", "H180": "O171 0.97"}, "bader_charges_e": {"H177": 0.59, "H180": 0.59}, "gap_eV": {"r²SCAN+rVV10": 2.29, "HSE06-D3(BJ)": 3.39}, "band_edges_from_the_vacuum_eV": {"r²SCAN+rVV10": {"highest_filled": -7.49, "lowest_empty": -5.2}, "HSE06-D3(BJ)": {"highest_filled": -8.39, "lowest_empty": -5.0}}, "dipole_e_Å": -0.01}, "the free molecule": {"bonded_neighbours_Å": {"Ru181": "C194 1.91, C192 1.91, C196 1.91, C183 2.08, C182 2.24, C185 2.24, C184 2.24", "C184": "H188 1.08, H189 1.08, C183 1.43, Ru181 2.24", "O197": "C196 1.14"}, "bader_charges_e": {"Ru181": 0.9, "C184": -0.15, "O197": -1.19}, "homo_lumo_gap_eV": {"r²SCAN+rVV10": 5.03, "HSE06-D3(BJ)": 5.85}}, "the bound molecule": {"bonded_neighbours_Å": {"H177": "O173 0.97", "H180": "O171 0.97", "Ru181": "C196 1.91, C192 1.91, C194 1.91, C183 2.08, C184 2.24, C185 2.24, C182 2.25", "C184": "H188 1.08, H189 1.08, C183 1.43, Ru181 2.24", "O197": "C196 1.15"}, "bader_charges_e": {"H177": 0.59, "H180": 0.6, "Ru181": 0.9, "C184": -0.19, "O197": -1.2, "sum over the atoms from the gas": 0.0}, "gap_eV": {"r²SCAN+rVV10": 1.51, "HSE06-D3(BJ)": 2.1}, "dipole_e_Å": -0.03}}, "vibrations": {"method": "r²SCAN+rVV10, harmonic, with imaginary wavenumbers written as negative", "moving_atoms": "C7H6O3Ru", "zero_point_energy_less_the_reactants_eV": 0.02, "wavenumbers_per_cm": [3228, 3223, 3222, 3129, 3127, 3125, 2108, 2047, 2029, 1506, 1492, 1492, 1369, 1368, 1047, 1045, 992, 966, 931, 910, 900, 844, 824, 797, 772, 569, 558, 555, 487, 486, 475, 471, 470, 441, 434, 432, 391, 353, 349, 115, 105, 99, 91, 86, 81, 47, 42, 39, 22, 19, 17]}, "positions_Å": "O171 8.30 10.67 20.45; O173 4.47 16.16 20.46; H177 4.06 15.45 20.99; H180 7.85 9.99 20.97; Ru181 4.51 11.77 23.85; C182 2.94 13.37 24.00; C183 4.22 13.81 23.52; C184 4.57 13.32 22.22; C185 5.28 13.78 24.48; H186 2.66 13.61 25.02; H187 2.14 13.26 23.29; H188 5.57 13.50 21.84; H189 3.79 13.19 21.49; H190 6.29 13.99 24.15; H191 5.05 14.03 25.51; C192 3.45 10.46 22.95; O193 2.82 9.66 22.41; C194 4.28 11.05 25.60; O195 4.14 10.65 26.67; C196 6.19 10.94 23.48; O197 7.20 10.46 23.25"}, "reactions": [{"sort": "addition of the face's O–H to its tmm ligand and its Ru", "equation": "O–H* + Ru(tmm)(CO)₃ → O–Ru(CO)₃(tmm·H)*", "outcome": "All the structures that it had calculated, on any proposed path, were then linked to their near neighbours. The top that is given is the highest structure on the lowest such chain from the whole molecule to a product of this sort, perhaps at another site. That product lies at about -0.6 eV in r²SCAN+rVV10, and the one given on the surface is another form, the way to which wasn't searched for. Any doubts or notes on a saddle or a path are the first search's.", "doubts": ["Its top is the highest structure on the lowest way through all that DFT's search calculated, and may be no true saddle.", "Some of these results are doubtful; see the notes after them."], "values": [{"quantity": "barrier, from the bound molecule to the approximate top", "eV": {"r²SCAN+rVV10": 1.08, "HSE06-D3(BJ)": 1.25, "optB88-vdW": 0.9, "rev-vdW-DF2": 0.97}, "agreement": "The slab's 4 methods with dispersion span 0.35 eV, or 32% of r²SCAN+rVV10's value."}, {"quantity": "energy of the approximate top, from the reactants apart", "eV": {"r²SCAN+rVV10": 0.52, "HSE06-D3(BJ)": 0.65, "optB88-vdW": 0.26, "rev-vdW-DF2": 0.54}, "agreement": "The slab's 4 methods with dispersion agree on the sign, and span 0.39 eV, or 75% of r²SCAN+rVV10's value."}, {"quantity": "reaction energy with all the products on the surface, from the reactants apart", "eV": {"r²SCAN+rVV10": -0.88, "HSE06-D3(BJ)": -0.85, "optB88-vdW": -0.96, "rev-vdW-DF2": -0.65, "ωB97M-V": -1.0}, "agreement": "The slab's 5 methods with dispersion agree on the sign, and span 0.35 eV, or 40% of r²SCAN+rVV10's value."}], "states": [{"state": "the approximate top", "lengths_Å": {"H167–C182": 2.46, "Ru181–O174": 2.74, "O161–H167": 0.99, "H175–O161": 3.09, "Ru181–C182": 3.14, "O174–H175": 0.98}, "bonded_neighbours_Å": {"O161": "H167 0.99, Sn150 2.10, Sn147 2.11", "H167": "O161 0.99", "O174": "H175 0.98, Sn144 2.06", "H175": "O174 0.98", "Ru181": "C196 1.82, C192 1.94, C194 1.95, C184 2.20, C185 2.20, C183 2.29", "C182": "H186 1.08, H187 1.08, C183 1.37"}, "bader_charges_e": {"O161": -1.27, "H167": 0.63, "O174": -1.25, "H175": 0.59, "Ru181": 0.94, "C182": -0.07}, "gap_eV": {"r²SCAN+rVV10": 0.31, "HSE06-D3(BJ)": 0.42}, "dipole_e_Å": 0.15}, {"state": "the products together on the surface", "bonded_neighbours_Å": {"O161": "Sn150 2.02, Sn147 2.02", "H167": "C182 1.09", "O174": "H175 1.00, Sn144 2.08, Ru181 2.12", "H175": "O174 1.00", "Ru181": "C196 1.85, C192 1.94, C194 1.95, C184 2.25, C185 2.25, C183 2.28, O174 2.12", "C182": "H187 1.09, H167 1.09, H186 1.09, C183 1.50"}, "bader_charges_e": {"O161": -1.27, "H167": 0.01, "O174": -1.25, "H175": 0.62, "Ru181": 1.08, "C182": 0.04}, "gap_eV": {"r²SCAN+rVV10": 2.27, "HSE06-D3(BJ)": 3.16}, "dipole_e_Å": 0.8}], "vibrations_at_its_top": {"method": "r²SCAN+rVV10, harmonic, with imaginary wavenumbers written as negative", "moving_atoms": "C7H6O3Ru", "zero_point_energy_less_the_reactants_eV": -0.02, "wavenumbers_per_cm": [3235, 3176, 3171, 3132, 3093, 3089, 2106, 2045, 2042, 1561, 1493, 1469, 1407, 1321, 1063, 1015, 993, 970, 961, 912, 828, 824, 811, 662, 654, 587, 563, 553, 518, 497, 468, 459, 444, 431, 426, 412, 383, 368, 150, 143, 117, 104, 99, 93, 79, 63, 46, 31, 24, 20, -57]}, "positions_Å": {"the approximate top": "Sn144 5.90 8.29 18.53; Sn147 2.67 10.13 18.42; Sn150 5.30 11.96 18.43; O161 4.06 10.93 19.79; H167 4.57 10.23 20.26; O174 5.55 8.63 20.53; H175 4.77 8.08 20.73; Ru181 6.30 7.92 23.07; C182 5.00 10.74 22.63; C183 5.46 9.96 23.66; C184 6.87 9.83 23.99; C185 4.68 8.87 24.22; H186 3.96 10.72 22.35; H187 5.64 11.47 22.15; H188 7.11 9.69 25.04; H189 7.57 10.47 23.46; H190 4.80 8.67 25.28; H191 3.67 8.73 23.85; C192 8.03 7.47 22.31; O193 9.10 7.12 22.13; C194 5.37 6.32 22.47; O195 4.88 5.30 22.32; C196 6.78 7.12 24.63; O197 7.07 6.63 25.63", "the products together on the surface": "Sn144 5.90 8.30 18.49; Sn147 2.72 10.15 18.49; Sn150 5.26 11.93 18.48; O161 4.10 10.89 19.77; H167 5.45 10.05 25.52; O174 5.67 8.83 20.48; H175 5.05 9.61 20.37; Ru181 5.82 8.18 22.50; C182 4.50 9.96 24.99; C183 4.68 9.88 23.50; C184 3.79 9.12 22.72; C185 5.85 10.39 22.90; H186 3.93 10.87 25.19; H187 3.93 9.12 25.39; H188 3.61 9.38 21.68; H189 2.98 8.60 23.21; H190 5.80 10.77 21.89; H191 6.60 10.86 23.53; C192 7.70 7.82 22.22; O193 8.81 7.57 22.18; C194 5.19 6.38 22.09; O195 4.87 5.29 22.06; C196 6.04 7.60 24.25; O197 6.20 7.22 25.32"}, "notes_on_the_results": {"doubts": ["A stretch of that way, between two like minima, has no located saddle, and a higher one may lie there.", "By the path's start, O162–H166 parted too."]}}, {"sort": "loss of its CO to the gas", "equation": "Ru(tmm)(CO)₃ → Ru(tmm)(CO)₂* + CO", "reacting_bonds": {"where_the_path's_search_began": "at an OH bonded to one Sn", "bonds_to_form": ["Ru181–O171"], "bonds_to_break": ["Ru181–C194"]}, "outcome": "One saddle was found on the path.", "values": [{"quantity": "barrier, from the bound molecule to the highest saddle", "eV": {"r²SCAN+rVV10": 1.66, "HSE06-D3(BJ)": 1.67, "optB88-vdW": 1.52, "rev-vdW-DF2": 1.62}, "agreement": "The slab's 4 methods with dispersion span 0.15 eV, or 9% of r²SCAN+rVV10's value."}, {"quantity": "energy of the highest saddle, from the reactants apart", "eV": {"r²SCAN+rVV10": 1.1, "HSE06-D3(BJ)": 1.06, "optB88-vdW": 0.89, "rev-vdW-DF2": 1.18}, "agreement": "The slab's 4 methods with dispersion agree on the sign, and span 0.29 eV, or 26% of r²SCAN+rVV10's value."}, {"quantity": "reaction energy with all the products on the surface, from the reactants apart", "eV": {"r²SCAN+rVV10": 0.61, "HSE06-D3(BJ)": 0.46, "optB88-vdW": 0.42, "rev-vdW-DF2": 0.73}, "agreement": "The slab's 4 methods with dispersion agree on the sign, and span 0.31 eV, or 51% of r²SCAN+rVV10's value."}, {"quantity": "reaction energy with the by-product in the gas, from the reactants apart", "eV": {"r²SCAN+rVV10": 0.82, "HSE06-D3(BJ)": 0.69, "optB88-vdW": 0.68, "rev-vdW-DF2": 0.91}, "agreement": "The slab's 4 methods with dispersion agree on the sign, and span 0.23 eV, or 28% of r²SCAN+rVV10's value."}, {"quantity": "desorption energy of the by-product, which includes the surface's relaxation afterwards, with no barrier searched for", "eV": {"r²SCAN+rVV10": 0.21, "HSE06-D3(BJ)": 0.23, "optB88-vdW": 0.26, "rev-vdW-DF2": 0.19}, "agreement": "The slab's 4 methods with dispersion agree on the sign, and span 0.07 eV, or 33% of r²SCAN+rVV10's value."}], "states": [{"state": "the saddle", "is": "a saddle", "energy_eV": 1.1, "lengths_Å": {"Ru181–O171": 2.69, "Ru181–C194": 2.72}, "angles_deg": {"C194–Ru181–O171": 65}, "imaginary_wavenumber_per_cm": 108, "bonded_neighbours_Å": {"O171": "H180 0.97, Sn140 2.04", "Ru181": "C196 1.88, C192 1.89, C183 2.08, C184 2.14, C185 2.27, C182 2.32", "C194": "O195 1.13"}, "bader_charges_e": {"O171": -1.24, "Ru181": 0.88, "C194": 1.13}, "gap_eV": {"r²SCAN+rVV10": 0.46, "HSE06-D3(BJ)": 0.98}, "dipole_e_Å": -0.05}, {"state": "the path's end", "is": "a minimum", "energy_eV": 0.61, "lengths_Å": {"Ru181–O171": 2.24, "Ru181–C194": 5.66}, "bonded_neighbours_Å": {"O171": "H180 0.98, Sn140 2.05, Ru181 2.24", "Ru181": "C196 1.88, C192 1.88, C183 2.07, C184 2.16, C182 2.26, C185 2.26, O171 2.24", "C194": "O195 1.13"}, "bader_charges_e": {"O171": -1.26, "Ru181": 0.9, "C194": 1.22}, "gap_eV": {"r²SCAN+rVV10": 0.3, "HSE06-D3(BJ)": 1.04}, "dipole_e_Å": -0.34}, {"state": "the surface after the step", "is": "a minimum", "lengths_Å": {"Ru181–O171": 2.25}, "bonded_neighbours_Å": {"O171": "H180 0.98, Sn140 2.05, Ru181 2.25", "Ru181": "C196 1.88, C192 1.88, C183 2.07, C184 2.16, C182 2.26, C185 2.26, O171 2.25"}, "bader_charges_e": {"O171": -1.25, "Ru181": 0.9}, "gap_eV": {"r²SCAN+rVV10": 0.29, "HSE06-D3(BJ)": 1.02}, "band_edges_from_the_vacuum_eV": {"r²SCAN+rVV10": {"highest_filled": -5.97, "lowest_empty": -5.68}, "HSE06-D3(BJ)": {"highest_filled": -6.54, "lowest_empty": -5.52}}, "dipole_e_Å": -0.34}]}], "rates": {"about": "Rates are by transition-state theory, from each named method's energies on r²SCAN+rVV10's structures, with a value for each temperature. The spread is the range of the methods' logarithms. rev-vdW-DF2 and optB88-vdW are close kin, so their agreement shows little. Gases are ideal, with their translation, rigid rotation, symmetry number and spin. Calculated vibrations are r²SCAN+rVV10's harmonic ones, of the whole molecule and of the surface's light atoms that it engages. A small imaginary one counts as real, and any under 50 cm⁻¹ is raised to that. Estimated vibrations come from a rule of ours, which turns a gas's rigid motions into soft vibrations and is fitted to calculated ones, so their prefactors are only typical ones. On 919 calculated states, most of them outside that fit, it misses the free energy's thermal part by 12% on average (about 13-fold in a rate at 280 °C), and by far more with bulky ligands, so it's shifted to match a like calculated state where there is one. Every site is taken to cover 0.2 nm², to match the calculated one, to ignore its neighbours and to trap each molecule that strikes it while it's empty. Desorption follows from that by detailed balance. “At once” marks a constant over kT/h, about 10¹³ s⁻¹, where this theory fails and no spread is given. A reaction's rate is how fast an unreacted site is converted for good, if that were its only reaction. A product can fall back until its by-product leaves, or until a further step uses it up, which is assumed to take a second. Only the time that a site spends unreacted is counted, so a rate can exceed that step's. The rate includes the wait for a molecule, so it can't exceed the collisions, and methods that all reach that limit may still differ on the barrier. Tunnelling, other conformers and a weakly bound molecule's free gliding are left out, so the spread isn't the whole error. These are single steps on an ideal face, and not rates of growth.", "celsius": [150, 250, 350, 450], "gas_pressure_Pa": 10, "log10_collisions_with_a_site_per_second": [4.2, 4.2, 4.1, 4.1], "the_whole_molecule": {"vibrations": "calculated", "entropy_of_adsorption_J_per_mol_K_at_250_C_and_1_bar": -171, "desorption": {"log10_prefactor_per_second_at_250_C": 16.9, "arrhenius_activation_energy_eV_at_250_C": {"r²SCAN+rVV10": 0.44, "optB88-vdW": 0.52, "HSE06-D3(BJ)": 0.49, "ωB97M-V": 0.46}, "log10_rate_constant_per_second": {"r²SCAN+rVV10": [11.6, 12.6, "at once", "at once"], "rev-vdW-DF2": ["at once", "at once", "at once", "at once"], "optB88-vdW": [10.6, 11.8, 12.6, "at once"], "HSE06-D3(BJ)": [11.0, 12.2, 12.9, "at once"], "ωB97M-V": [11.4, 12.5, "at once", "at once"]}}, "log10_share_of_sites_taken_if_it_did_not_react": {"r²SCAN+rVV10": [-7.4, -8.4, -9.1, -9.6], "rev-vdW-DF2": [-8.8, -9.6, -10.1, -10.5], "optB88-vdW": [-6.4, -7.7, -8.5, -9.1], "HSE06-D3(BJ)": [-6.8, -8.0, -8.8, -9.3], "ωB97M-V": [-7.2, -8.3, -9.0, -9.5], "spread": [2.4, 1.9, 1.6, 1.4]}}, "reactions": [{"equation": "O–H* + Ru(tmm)(CO)₃ → O–Ru(CO)₃(tmm·H)*", "note": "An approximate top stands in for its transition state, so its rate is rough. By r²SCAN+rVV10 at 350 °C its product mostly falls back, so its rate rests on the assumed further step, and would be higher if that is quicker.", "vibrations": "calculated", "over_its_transition_state_from_the_bound_molecule": {"log10_prefactor_per_second_at_250_C": 12.4, "arrhenius_activation_energy_eV_at_250_C": {"r²SCAN+rVV10": 1.06, "rev-vdW-DF2": 0.95, "optB88-vdW": 0.87, "HSE06-D3(BJ)": 1.23}, "log10_rate_constant_per_second": {"r²SCAN+rVV10": [-0.2, 2.2, 3.8, 5.0], "rev-vdW-DF2": [1.0, 3.2, 4.7, 5.7], "optB88-vdW": [1.9, 3.9, 5.3, 6.3], "HSE06-D3(BJ)": [-2.3, 0.5, 2.4, 3.8], "spread": [4.2, 3.4, 2.9, 2.5]}}, "log10_reverse_rate_constant_per_second": {"r²SCAN+rVV10": [-2.8, 0.3, 2.4, 3.9], "rev-vdW-DF2": [-0.3, 2.3, 4.1, 5.4], "optB88-vdW": [-0.7, 2.0, 3.9, 5.2], "HSE06-D3(BJ)": [-4.0, -0.7, 1.6, 3.2], "spread": [3.7, 3.0, 2.5, 2.2]}, "log10_rate_of_first_reaching_its_product_per_site_per_second": {"r²SCAN+rVV10": [-7.6, -6.2, -5.3, -4.6], "rev-vdW-DF2": [-7.8, -6.4, -5.5, -4.8], "optB88-vdW": [-4.5, -3.7, -3.2, -2.8], "HSE06-D3(BJ)": [-9.1, -7.5, -6.3, -5.5], "spread": [4.6, 3.8, 3.1, 2.7]}, "log10_rate_per_site_per_second_if_it_were_the_only_reaction": {"r²SCAN+rVV10": [-7.6, -6.7, -7.7, -8.6], "rev-vdW-DF2": [-7.9, -8.7, -9.6, -10.2], "optB88-vdW": [-4.5, -5.8, -7.1, -8.0], "HSE06-D3(BJ)": [-9.1, -7.5, -8.0, -8.8], "spread": [4.6, 2.9, 2.5, 2.2]}}, {"equation": "Ru(tmm)(CO)₃ → Ru(tmm)(CO)₂* + CO", "vibrations": "calculated and estimated", "over_its_transition_state_from_the_bound_molecule": {"log10_prefactor_per_second_at_250_C": 13.2, "arrhenius_activation_energy_eV_at_250_C": {"r²SCAN+rVV10": 1.64, "rev-vdW-DF2": 1.6, "optB88-vdW": 1.51, "HSE06-D3(BJ)": 1.65}, "log10_rate_constant_per_second": {"r²SCAN+rVV10": [-6.3, -2.5, 0.0, 1.8], "rev-vdW-DF2": [-5.8, -2.1, 0.3, 2.1], "optB88-vdW": [-4.7, -1.3, 1.1, 2.8], "HSE06-D3(BJ)": [-6.4, -2.6, -0.1, 1.8], "spread": [1.7, 1.3, 1.2, 1.0]}}, "log10_reverse_rate_constant_per_second": {"r²SCAN+rVV10": [6.8, 8.0, 8.8, 9.4], "rev-vdW-DF2": [7.2, 8.3, 9.1, 9.6], "optB88-vdW": [7.0, 8.1, 8.9, 9.5], "HSE06-D3(BJ)": [5.4, 6.8, 7.8, 8.6], "spread": [1.8, 1.5, 1.3, 1.0]}, "desorption_of_its_by_product": {"log10_prefactor_per_second_at_250_C": 13.2, "arrhenius_activation_energy_eV_at_250_C": {"r²SCAN+rVV10": 0.17, "rev-vdW-DF2": 0.15, "optB88-vdW": 0.23, "HSE06-D3(BJ)": 0.2}, "log10_rate_constant_per_second": {"r²SCAN+rVV10": [11.1, 11.5, 11.8, 11.9], "rev-vdW-DF2": [11.4, 11.7, 11.9, 12.1], "optB88-vdW": [10.5, 11.0, 11.3, 11.6], "HSE06-D3(BJ)": [10.8, 11.3, 11.6, 11.8], "spread": [0.9, 0.7, 0.6, 0.5]}}, "log10_chance_that_a_colliding_molecule_reacts_before_it_leaves": {"r²SCAN+rVV10": [-17.8, -15.1, -13.3, -11.9], "rev-vdW-DF2": [-18.8, -15.9, -13.9, -12.5], "optB88-vdW": [-15.3, -13.1, -11.6, -10.4], "HSE06-D3(BJ)": [-17.4, -14.8, -13.0, -11.7], "spread": [3.5, 2.8, 2.3, 2.1]}, "log10_rate_per_site_per_second_if_it_were_the_only_reaction": {"r²SCAN+rVV10": [-13.6, -11.0, -9.1, -7.8], "rev-vdW-DF2": [-14.6, -11.8, -9.8, -8.4], "optB88-vdW": [-11.1, -8.9, -7.4, -6.3], "HSE06-D3(BJ)": [-13.2, -10.6, -8.9, -7.6], "spread": [3.5, 2.9, 2.4, 2.1]}}]}, "run_times": ["placing of the adsorbate's starts, by geometry alone: 6 s on 4 vCPUs (AMD EPYC).", "relaxations with a learned potential, and not DFT, 2 runs (197 atoms): 3 to 52 s each on one shared H100.", "anneals by molecular dynamics, and relaxations with a learned potential, and not DFT, 3 runs (195 to 197 atoms): 33 to 107 s each on one shared H100.", "search for poses with the learned potential PET-MAD-S 1.6.0 and D3 (197 atoms): 2,404 s on 16 vCPUs (AMD EPYC).", "r²SCAN+rVV10 relaxation, with the learned potential PET-MAD choosing the steps, 14 runs (180 to 197 atoms): 50 to 548 s each on 16 vCPUs (AMD EPYC, Intel Xeon).", "r²SCAN+rVV10 single point, with a search for lower electronic states, 15 runs (180 to 197 atoms): 100 to 1,174 s each on 16 vCPUs (AMD EPYC, Intel Xeon).", "r²SCAN+rVV10 relaxation of a molecule in the DFT code, with the learned potential PET-MAD choosing the steps, 2 runs (2 to 17 atoms): 17 to 42 s each on 8 vCPUs (AMD EPYC).", "r²SCAN+rVV10 single point of a molecule in the DFT code, with a search for lower electronic states, 2 runs (2 to 17 atoms): 23 to 45 s each on 8 vCPUs (AMD EPYC).", "search for the step's paths with the learned potential PET-MAD and D3(BJ), 2 runs (197 atoms): 6,807 to 6,937 s each on 16 vCPUs (Intel Xeon).", "first guesses at the step's saddles with the learned potential PET-MAD and D3(BJ), 2 runs (197 atoms): 905 to 1,102 s each on 16 vCPUs (AMD EPYC).", "searches for saddles and their ends with a learned potential, and not DFT, 6 runs (197 atoms): 26 to 539 s each on one shared H100.", "turning groups about their bonds, with no energies, 2 runs: 5 s each on 4 vCPUs (AMD EPYC).", "checks of the proposed structures with the learned potential PET-MAD and D3(BJ), 2 runs (197 atoms): 425 to 507 s each on 8 vCPUs (AMD EPYC).", "r²SCAN+rVV10 search for saddles and their ends in the DFT code, with the learned potential PET-MAD choosing the steps, 2 runs (197 atoms): 1,909 to 4,011 s each on 32 vCPUs (AMD EPYC, Intel Xeon).", "rev-vdW-DF2 single point of a molecule in the DFT code, with a search for lower electronic states, 2 runs (2 to 17 atoms): 24 to 36 s each on 8 vCPUs (AMD EPYC, Intel Xeon).", "optB88-vdW single point of a molecule in the DFT code, with a search for lower electronic states, 2 runs (2 to 17 atoms): 24 to 38 s each on 8 vCPUs (AMD EPYC, Intel Xeon).", "HSE06-D3(BJ) single point of a molecule in the DFT code, with a search for lower electronic states (17 atoms): 16 s on one H200.", "ωB97M-V single point of a molecule in the DFT code, with a search for lower electronic states (17 atoms): 24 s on one H200.", "rev-vdW-DF2 single point, with a search for lower electronic states, 4 runs (180 to 197 atoms): 102 to 325 s each on 16 vCPUs (AMD EPYC, Intel Xeon).", "optB88-vdW single point, with a search for lower electronic states, 4 runs (180 to 197 atoms): 82 to 222 s each on 16 vCPUs (AMD EPYC, Intel Xeon).", "HSE06-D3(BJ) single point, with a search for lower electronic states, 4 runs (180 to 197 atoms): 502 to 1,368 s each on 16 vCPUs (AMD EPYC, Intel Xeon).", "ωB97M-V single point, with a search for lower electronic states, 3 runs (180 to 197 atoms): 1,048 to 4,180 s each on 16 vCPUs (AMD EPYC, Intel Xeon).", "rev-vdW-DF2 single points on 3 structures in the DFT code, with a search for lower electronic states (197 atoms): 519 s on 16 vCPUs (AMD EPYC).", "optB88-vdW single points on 3 structures in the DFT code, with a search for lower electronic states (197 atoms): 347 s on 16 vCPUs (AMD EPYC).", "HSE06-D3(BJ) single points on 3 structures in the DFT code, with a search for lower electronic states (197 atoms): 1,922 s on 16 vCPUs (AMD EPYC).", "ωB97M-V single points on 3 structures in the DFT code, with a search for lower electronic states (197 atoms): 6,770 s on 16 vCPUs (AMD EPYC).", "HSE06-D3(BJ) single point of a molecule in the DFT code, with a search for lower electronic states (2 atoms): 25 s on 8 vCPUs (Intel Xeon).", "rev-vdW-DF2 single points on 4 structures in the DFT code, with a search for lower electronic states (197 atoms): 2,116 s on 16 vCPUs (Intel Xeon).", "optB88-vdW single points on 4 structures in the DFT code, with a search for lower electronic states (197 atoms): 2,120 s on 16 vCPUs (Intel Xeon).", "HSE06-D3(BJ) single points on 4 structures in the DFT code, with a search for lower electronic states (197 atoms): 2,512 s on 16 vCPUs (AMD EPYC).", "r²SCAN+rVV10 force constants by finite differences in the DFT code, 14 runs (180 to 197 atoms): 409 to 3,202 s each on 16 vCPUs (AMD EPYC, Intel Xeon).", "r²SCAN+rVV10 force constants by finite differences in the DFT code (17 atoms): 810 s on 8 vCPUs (AMD EPYC)."]}